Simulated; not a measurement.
{"formula": "LaNiCuGa", "space_group": "R3m", "property": "optical response and colour of a metal", "method": {"name": "r²SCAN", "program": "dft", "known_error": "In our tests on 21 metals, its reflectance near 633 nm missed the measured one by 4 percentage points in the median, but by 19 to 28 in copper, TiN and AuAl₂, and in an earlier test by 38 in VN."}, "notes": ["The spectrum is that of independent particles, without local fields or spin–orbit coupling. The free electrons' damping isn't calculated, but taken as 0.1 eV. The transitions between bands are smeared by 0.1 eV, and their lifetimes, which would smooth peaks and dips, are left out.", "A reflectance is a flat surface's at normal incidence, and the colour is that of its mirror reflection in daylight. They and ε are means over polarisations. The film is free-standing and has that mean ε, and the sunlight is AM1.5G. The sphere is far smaller than the wavelength, and a value for a range is a mean over photon energy.", "r²SCAN puts the filled d bands of Cu too high, so any transitions from them begin too low, in a true metal by some tenths of an eV. r²SCAN misplaces the f levels of La, so the transitions from or to them are unreliable.", "The lowest plasmon is taken as the first energy at which ε₁ rises through zero with an ε₂ under 2, or under 5 if that zero is sharp. The strongest peak of energy loss can lie far higher. Over 8 eV ε₁ often grazes zero, so the plasmon can be many eV wide, and another zero could have counted. Its energy hasn't been tested against measurement."], "structure": {"cell": {"a": 4.219, "c": 14.728}, "sites": [["La", "3a", 0, 0, 0], ["Ni", "3a", 0, 0, 0.1905], ["Cu", "3a", 0, 0, 0.8035], ["Ga", "3a", 0, 0, 0.5126]], "relaxed_in": "r²SCAN", "starting_structure": "a calculated one from the Alexandria database"}, "values": {"unscreened_plasma_energy_of_free_electrons_eV": 4.53, "least_unscreened_plasma_energy_over_polarisations_eV": 2.95, "polarisation_of_plasmon_and_onset": "across c", "lowest_plasmon_eV": 12.54, "interband_onset_eV": null, "reflectance_percent": {"450 nm": 49, "550 nm": 52, "633 nm": 59, "650 nm": 58}, "permittivity_at_633_nm": {"ε1": -5.5, "ε2": 15}, "interband_ε2": {"0.5 eV": 72, "0.75 eV": 41, "1 eV": 29, "1.25 eV": 23, "1.5 eV": 21, "2 eV": 14, "3 eV": 9.7, "5 eV": 5.9}, "plasmonic_quality_−ε1/ε2_at_633_nm": 0.36, "colour_CIELAB": {"L*": 78, "a*": 4, "b*": 4, "C*": 6}, "sunlight_absorbed_by_an_opaque_piece_percent": 39, "daylight_through_a_10_nm_film_percent": 33, "width_of_hyperbolic_range_eV": 0.0, "absorption_of_a_small_sphere_in_water_um2_per_um3": {"400 to 700 nm": 22, "700 to 1350 nm": 5.4}, "mean_interband_ε2_from_800_to_2500_nm": 34}, "ground_state": {"method": "r²SCAN", "program": "dft", "energy_above_hull_meV_per_atom": 42, "magnetic_order": "none"}, "notes_on_the_results": {"notes": ["The free electrons' plasma energy is 4.53 eV (5.1 across c and 2.9 along c). The plasmon is given for light polarised across c, where the crystal conducts best. That polarisation's ε₁ first rises through zero at 3.97 eV, but with an ε₂ of 6.2 that is too damped to count as a plasmon. The lowest zero that is sharp, or has little loss, is the plasmon at 12.54 eV.", "Up to 8 eV, the mean ε₂ of the transitions between bands has a local peak of 78 at 0.4 eV. For light polarised across c, the ε₂ of the transitions between bands is already over 1 at 0.3 eV, the lowest energy that is looked at, so no onset is given. A clear window, in which it stays under 1 just above the plasmon, is looked for only where the plasmon lies under 5 eV.", "At 633 nm, by axis, ε is −8.0 + 14i across c and −0.36 + 17i along c. Depending on the polarisation, it reflects 62% across c and 52% along c, a contrast of 10 points.", "The absorption of a small sphere of it in water has no strong, clear peak between 0.5 and 5 eV, but rises to 82 μm² per μm³ by 5 eV. The sphere's plasmon needs ε₁ near −3.5 and a small ε₂.", "From 2.15 eV to 3.69 eV, ε₁ is negative for one polarisation and positive for another, and that is the widest of several such stretches. But to count as hyperbolic it has to be larger in size than ε₂ in both, and no such range is 0.05 eV wide. Within that stretch it comes nearest at 3.38 eV, where ε is −1.3 + 6.1i across c and 2.1 + 10i along c."]}, "run_times": {"this_property": ["r²SCAN single point with independent-particle optics (4 atoms, 700 k-points, 175-point k-mesh for the optics, 71 bands, k·p interpolation between the k-points): 44 s on 4 vCPUs (AMD EPYC)."]}}